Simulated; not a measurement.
{"title": "Selective deposition: binding and first reactions of MoCl₅ [molybdenum pentachloride] on TiN(111), with a full layer of NH in the places of the next N", "notation": "A star marks what is bound to the surface.", "series": [{"series": "Selective deposition: MoCl₅ [molybdenum pentachloride] on each surface", "what_changes": "the surface"}, {"series": "Selective deposition: each precursor on TiN(111), with a full layer of NH in the places of the next N", "what_changes": "the precursor"}], "method": {"slab": "The slab was cut from the bulk crystal, with 7 atomic layers, of which 4 are Ti. The lowest 3 are held at the bulk's places. A held layer of O covers its back. For this record DFT relaxed all but the 48 held atoms of the slab's 120 (Ti₄₈N₄₈H₁₂O₁₂), in a periodic cell of 10.35 by 10.35 Å at 120° (0.93 nm²) that is 30 Å high.", "dft": "Plane-wave PAW DFT, with a cutoff of 540 eV (around which the plane waves fade out), a 3×3 mesh of k-points shifted from Γ by 0.5 and 0.5 of a step, Gaussian smearing of 0.2 eV and a dipole correction. Each gas is one molecule in a box, at the same cutoff. Structures were converged on r²SCAN+rVV10's own forces, to 0.03 eV/Å unless a doubt says otherwise, by our optimiser, in which a learned potential only chooses the next point. Each energy is then a single point with a search for lower electronic states, magnetic ones included. The values in optB88-vdW, rev-vdW-DF2 and RPBE are such single points on r²SCAN+rVV10's structures, and not those methods' own minima or saddles. RPBE has no dispersion term, so can put a state that dispersion binds, as it does a large adsorbed molecule, far too high.", "search_for_poses": "Poses of the whole molecule were proposed by the learned potential PET-MAD-S 1.6.0 and another learned potential, from 208 starts and by brief heating. DFT relaxed 6 of the lowest. The bound state is the lowest that stayed whole, of those and of the reactions' own starts, and a lower one may exist.", "search_for_reactions": "The sorts of reaction were chosen by rule, from the molecule's groups and the face's sites. Each was searched with the potential PET-MAD (PET-MAD-S 1.6, learned from r²SCAN without spin), with D3(BJ) added, from many docked starts at a few sites of each kind and from the lowest poses, by climbing from half-made bonds and by driving them. DFT followed the likeliest paths of the likeliest sorts, going by their tops and by how firmly their products are held. A product is its own path's, and a lower one may lie at another site. A saddle has a negative curvature in DFT, and was followed down on both sides. No barrier was searched for between the gas, the bound state and a path's own start. A lower path, or another reaction altogether, may exist.", "states": "All of these are r²SCAN+rVV10's, unless a key names another method. An atom's number is its place in the cell, and a bonded neighbour is any atom within about 1.3 times the sum of the covalent radii, which at a saddle can be a mere contact. Energies count from the surface before the step, with any arriving gas far away. An imaginary wavenumber is from DFT's curvature along a direction that the optimiser's model gave, so its size is a lower limit. Atoms' moments are Hirshfeld's. Where a molecule has no bound empty level, its LUMO is a state of its box. The dipole is the whole cell's, and is positive where its positive end is on top. Lists of vibrations hold the other atoms still, and so can give a smaller imaginary one. Positions are those of the molecule and the atoms that hold it, with the vacuum along +z."}, "known_errors": ["This method's transition states missed our check against measurements: r²SCAN+rVV10 put 18 of 19, mostly of small molecules on silicon and metals, lower against the gas than experiments do, and was off by 0.38 eV on average (76% of their mean size, or 3.7 decades in a rate at 250 °C), and rev-vdW-DF2 by 0.30 eV (59%). A second check judged r²SCAN+rVV10's mean errors by pass marks that we fixed beforehand. Its measurements are mostly of small molecules, and its desorptions mostly of weakly bound ones, near 200 K. The 55 free-energy barriers to desorption from metals were 22% off, mostly too high, which passes, but is no better than guessing one value for all (rev-vdW-DF2 was 30% off, mostly too low, and misses). Without Au and Ag r²SCAN+rVV10's error is 32%, which would miss. The 31 on bare oxides and graphite were 18% off, which passes (rev-vdW-DF2 was 29% off, and misses). The 20 prefactors of desorption were 1.5 decades off, mostly too high, which only just passes, but is no better than guessing one value for all. The 16 free-energy barriers to a first reaction on metals were 26% off, mostly too low, which misses (rev-vdW-DF2 was 26% off, mostly too low, and misses). The 14 free-energy barriers to a layer's decomposition on metals were 51% off, mostly too high, which misses, and is no better than guessing one value for all (rev-vdW-DF2 was 50% off, and misses). The worst was four times too high, in a perfect layer that left its fragments no free site, and 3 more layers gave no value. The 10 chances that a precursor reacts at a collision were 4.2 decades off, too high in 8, which misses, and is no better than guessing one value for all (rev-vdW-DF2 was 4.0 decades off, too high in 8, and misses). About half of those references are our estimates from the dose that saturates a face, whereas the calculation is for its best site. The 12 chances that H₂ or CH₄ reacts at a collision with a metal were 1.6 decades off, too high in 12, which passes (rev-vdW-DF2 was 1.0 decades off, too high in 10, and passes). The 43 full layers' densities were 27% off, which misses. On metals the outcome was right for 42 of 43 molecules that react on heating, and 18 of 27 that leave whole, which misses. Another 5 of its slowest cases hadn't ended. No rate was checked for a precursor of Mo, Ru or Hf, on a native oxide, or for any precursor on a layer.", "In r²SCAN+rVV10, 39 bound states moved by 0.02 eV on average (1% of the binding), and by 0.2 eV at most. The tops of 34 fastest reactions moved by 0.11 eV (11% of the barrier): four were lower by 0.1 to 0.5 eV, and three were higher, the worst by 0.8 and 1.2 eV. Once a slower reaction's top fell by 0.5 eV, which made it the fastest. Both searches share their potentials and their rules for sites, so they can miss the same path.", "Outside the rates, energies are electronic ones, extrapolated to no smearing, with no zero-point, thermal or entropy terms and no spin–orbit coupling. They hold for this slab and coverage, and the slab's size wasn't varied for this case.", "The face is one ideal slab, without steps, defects or impurities other than any that its description names, and it carries one such molecule in each cell.", "These are calculated steps on ideal slabs, and no forecast of whether or where a film grows, even where the methods agree. A rule that we built on such steps called 22 of 50 published cases of selective deposition rightly (44%), where always saying “no selectivity” gets 25."], "doubts": ["The full, ordered layer is an idealised ending.", "Some of these results are doubtful; see the notes after them."], "binding": {"value": {"quantity": "adsorption energy, which is negative where it binds. With its sign turned it's the barrier to desorption, if none lies in the way of adsorption", "eV": {"r²SCAN+rVV10": -2.46, "optB88-vdW": -2.12, "rev-vdW-DF2": -1.88, "RPBE": -0.94}, "agreement": "The slab's 3 methods with dispersion agree on the sign, and span 0.58 eV, or 24% of r²SCAN+rVV10's value. RPBE, without dispersion, has the same sign as r²SCAN+rVV10."}, "relaxed_poses_above_the_lowest_in_r²SCAN+rVV10_eV": "0.00, 0.00, 0.01, 0.48, 0.51, 0.65. These are the relaxations' own energies, before any search for a lower magnetic state.", "held_by": "its charge, as an ion, with 5 hydrogen bonds between its Cl and the face's H", "shortest_distances_Å": {"its Cl to the face's H": 2.43}, "its_most_stretched_bond": "Mo–Cl, by 8%", "states": {"the surface alone": {"bonded_neighbours_Å": {"H90": "N89 1.01", "H102": "N101 1.01"}, "bader_charges_e": {"H90": 0.35, "H102": 0.35}, "work_function_eV": 2.49, "dipole_e_Å": 1.76}, "the free molecule": {"bonded_neighbours_Å": {"Mo121": "Cl126 2.22, Cl125 2.24, Cl122 2.24, Cl124 2.31, Cl123 2.31", "Cl123": "Mo121 2.31", "Cl124": "Mo121 2.31"}, "bader_charges_e": {"Mo121": 2.08, "Cl123": -0.46, "Cl124": -0.46}, "moments_muB": {"molecule": 1.0, "Mo121": 0.79}, "homo_lumo_gap_eV": {"r²SCAN+rVV10": 0.49}}, "the bound molecule": {"bonded_neighbours_Å": {"H90": "N89 1.02", "H102": "N101 1.02", "Mo121": "Cl122 2.21, Cl124 2.32, Cl123 2.32, Cl125 2.40, Cl126 2.41", "Cl123": "Mo121 2.32", "Cl124": "Mo121 2.32"}, "bader_charges_e": {"H90": 0.42, "H102": 0.43, "Mo121": 1.88, "Cl123": -0.55, "Cl124": -0.55, "sum over the atoms from the gas": -0.87}, "moments_muB": {"cell": 2.03, "H90": 0.0, "H102": 0.0, "Mo121": 1.63, "Cl123": 0.03, "Cl124": 0.03}, "work_function_eV": 5.52, "dipole_e_Å": 0.2}}, "vibrations": {"method": "r²SCAN+rVV10, harmonic, with imaginary wavenumbers written as negative", "moving_atoms": "Cl5Mo", "zero_point_energy_less_the_reactants_eV": -0.0, "wavenumbers_per_cm": [442, 367, 321, 296, 272, 171, 157, 154, 145, 125, 96, 92, 66, 50, 44, 25, 23, 14]}, "positions_Å": "N89 0.00 2.99 15.33; H90 0.06 3.00 16.35; N101 5.18 2.98 15.34; H102 5.15 2.99 16.36; Mo121 2.69 3.04 18.94; Cl122 2.70 3.05 21.16; Cl123 0.92 1.72 18.25; Cl124 4.46 4.36 18.24; Cl125 4.11 1.14 18.54; Cl126 1.28 4.95 18.54"}, "reactions": [{"sort": "exchange of its Cl with the face's N–H", "equation": "N–H* + MoCl₅ → N–MoCl₄* + HCl", "reacting_bonds": {"where_the_path's_search_began": "at an NH bonded to three Ti, with that group's own hydrogen, from a start that also touches an NH bonded to three Ti", "bonds_to_form": ["H102–Cl123", "Mo121–N101"], "bonds_to_break": ["N101–H102"], "pairs_that_the_search_drew_together": ["Mo121–N95"], "bonds_free_to_break_or_stay": ["Mo121–Cl123"]}, "outcome": "One saddle was found on the path. Another proposed path has a saddle 0.24 eV lower in r²SCAN+rVV10, but was passed over, as its product was poorer or its other stages higher or not found. The product has a lower form, which a learned potential found and DFT relaxed, and the way to it wasn't calculated.", "values": [{"quantity": "barrier, from the bound molecule to the highest saddle", "eV": {"r²SCAN+rVV10": 1.45, "optB88-vdW": 1.55, "rev-vdW-DF2": 1.56, "RPBE": 1.7}, "agreement": "The slab's 3 methods with dispersion span 0.11 eV, or 8% of r²SCAN+rVV10's value."}, {"quantity": "energy of the highest saddle, from the reactants apart", "eV": {"r²SCAN+rVV10": -1.01, "optB88-vdW": -0.57, "rev-vdW-DF2": -0.32, "RPBE": 0.75}, "agreement": "The slab's 3 methods with dispersion agree on the sign, and span 0.69 eV, or 68% of r²SCAN+rVV10's value. RPBE, without dispersion, has the opposite sign to r²SCAN+rVV10."}, {"quantity": "reaction energy with all the products on the surface, from the reactants apart", "eV": {"r²SCAN+rVV10": -1.13, "optB88-vdW": -0.66, "rev-vdW-DF2": -0.41, "RPBE": 0.85}, "agreement": "The slab's 3 methods with dispersion agree on the sign, and span 0.72 eV, or 64% of r²SCAN+rVV10's value. RPBE, without dispersion, has the opposite sign to r²SCAN+rVV10."}, {"quantity": "reaction energy with the by-product in the gas, from the reactants apart", "eV": {"r²SCAN+rVV10": -0.69, "optB88-vdW": -0.35, "rev-vdW-DF2": -0.15, "RPBE": 0.53}, "agreement": "The slab's 3 methods with dispersion agree on the sign, and span 0.54 eV, or 78% of r²SCAN+rVV10's value. RPBE, without dispersion, has the opposite sign to r²SCAN+rVV10."}, {"quantity": "the same, with the product in its settled form", "eV": {"r²SCAN+rVV10": -2.08, "optB88-vdW": -2.0, "rev-vdW-DF2": -1.87, "RPBE": -0.85}, "agreement": "The slab's 3 methods with dispersion agree on the sign, and span 0.21 eV, or 10% of r²SCAN+rVV10's value. RPBE, without dispersion, has the same sign as r²SCAN+rVV10."}, {"quantity": "desorption energy of the by-product, which includes the surface's relaxation afterwards, with no barrier searched for", "eV": {"r²SCAN+rVV10": 0.44, "optB88-vdW": 0.31, "rev-vdW-DF2": 0.26, "RPBE": -0.32}, "agreement": "The slab's 3 methods with dispersion agree on the sign, and span 0.18 eV, or 41% of r²SCAN+rVV10's value. RPBE, without dispersion, has the opposite sign to r²SCAN+rVV10."}], "states": [{"state": "the path's start", "is": "a minimum", "energy_eV": -2.44, "lengths_Å": {"H102–Cl123": 2.38, "Mo121–N101": 3.81, "N101–H102": 1.03, "Mo121–N95": 4.12, "Mo121–Cl123": 2.42}, "bonded_neighbours_Å": {"N95": "H96 1.02, Ti78 2.01, Ti81 2.01, Ti82 2.01", "N101": "H102 1.03, Ti81 2.01, Ti84 2.01, Ti80 2.03", "H102": "N101 1.03", "Mo121": "Cl122 2.21, Cl125 2.32, Cl126 2.32, Cl124 2.40, Cl123 2.42", "Cl123": "Mo121 2.42"}, "bader_charges_e": {"N95": -1.47, "N101": -1.48, "H102": 0.42, "Mo121": 1.87, "Cl123": -0.62, "sum over the atoms from the gas": -0.87}, "moments_muB": {"cell": 2.04, "N95": 0.0, "N101": 0.0, "H102": 0.0, "Mo121": 1.64, "Cl123": 0.11}, "work_function_eV": 5.53, "dipole_e_Å": 0.2}, {"state": "the saddle", "is": "a saddle", "energy_eV": -1.01, "lengths_Å": {"H102–Cl123": 1.31, "Mo121–N101": 2.98, "N101–H102": 2.76, "Mo121–N95": 3.9, "Mo121–Cl123": 2.63}, "angles_deg": {"N101–H102–Cl123": 120, "Mo121–Cl123–H102": 96, "H102–N101–Mo121": 64, "Cl123–Mo121–N101": 80}, "imaginary_wavenumber_per_cm": 18, "bonded_neighbours_Å": {"N95": "H96 1.03, Ti78 2.00, Ti81 2.00, Ti82 2.03", "N101": "Ti81 1.93, Ti84 1.94, Ti80 1.97", "H102": "Cl123 1.31", "Mo121": "Cl122 2.27, Cl124 2.36, Cl125 2.40, Cl126 2.40, Cl123 2.63", "Cl123": "H102 1.31, Mo121 2.63"}, "bader_charges_e": {"N95": -1.48, "N101": -1.46, "H102": 0.34, "Mo121": 1.71, "Cl123": -0.31}, "moments_muB": {"cell": 2.73, "N95": 0.0, "N101": 0.0, "H102": 0.0, "Mo121": 2.23, "Cl123": 0.04}, "work_function_eV": 5.96, "dipole_e_Å": -0.03}, {"state": "the path's end", "is": "a minimum", "energy_eV": -1.13, "lengths_Å": {"H102–Cl123": 1.3, "Mo121–N101": 2.61, "N101–H102": 3.8, "Mo121–N95": 4.27, "Mo121–Cl123": 2.75}, "bonded_neighbours_Å": {"N95": "H96 1.03, Ti78 1.99, Ti81 2.00, Ti82 2.04", "N101": "Ti80 1.96, Ti84 1.96, Ti81 1.96, Mo121 2.61", "H102": "Cl123 1.30", "Mo121": "Cl122 2.30, Cl124 2.35, Cl126 2.42, Cl125 2.42, Cl123 2.75, N101 2.61", "Cl123": "H102 1.30, Mo121 2.75"}, "bader_charges_e": {"N95": -1.48, "N101": -1.49, "H102": 0.34, "Mo121": 1.71, "Cl123": -0.31}, "moments_muB": {"cell": 2.74, "N95": 0.0, "N101": 0.01, "H102": 0.0, "Mo121": 2.26, "Cl123": 0.02}, "work_function_eV": 6.14, "dipole_e_Å": -0.12}, {"state": "the surface after the step", "is": "a minimum", "lengths_Å": {"Mo121–N101": 2.51, "Mo121–N95": 4.09}, "bonded_neighbours_Å": {"N95": "H96 1.02, Ti81 2.00, Ti78 2.00, Ti82 2.03", "N101": "Ti80 1.97, Ti81 1.98, Ti84 1.98, Mo121 2.51", "Mo121": "Cl124 2.30, Cl122 2.31, Cl126 2.36, Cl125 2.36, N101 2.51"}, "bader_charges_e": {"N95": -1.47, "N101": -1.51, "Mo121": 1.74}, "moments_muB": {"cell": 2.53, "N95": 0.0, "N101": 0.02, "Mo121": 2.07}, "work_function_eV": 5.74, "dipole_e_Å": 0.09}, {"state": "the leaving gas", "is": "a molecule of HCl", "lengths_Å": {"H102–Cl123": 1.28}, "bonded_neighbours_Å": {"H102": "Cl123 1.28", "Cl123": "H102 1.28"}, "bader_charges_e": {"H102": 0.29, "Cl123": -0.29}, "homo_lumo_gap_eV": {"r²SCAN+rVV10": 7.77}}, {"state": "the settled product", "bonded_neighbours_Å": {"N95": "H96 1.02, Ti78 2.00, Ti81 2.01, Ti82 2.03", "N101": "Mo121 1.78, Ti84 2.23, Ti81 2.23, Ti80 2.24", "Mo121": "N101 1.78, Cl122 2.35, Cl126 2.35, Cl124 2.37, Cl125 2.37"}, "bader_charges_e": {"N95": -1.47, "N101": -1.37, "Mo121": 2.04}, "moments_muB": {"cell": 1.12, "N95": 0.0, "N101": -0.05, "Mo121": 0.9}, "work_function_eV": 5.2, "dipole_e_Å": 0.37}], "vibrations_at_its_top": {"method": "r²SCAN+rVV10, harmonic, with imaginary wavenumbers written as negative", "moving_atoms": "H3Cl5MoN", "zero_point_energy_less_the_reactants_eV": -0.09, "wavenumbers_per_cm": [2966, 2958, 2583, 737, 736, 707, 705, 536, 512, 483, 469, 390, 386, 314, 307, 267, 179, 178, 173, 142, 135, 132, 119, 114, 91, 70, 35, 34, 23, -11]}, "positions_Å": {"the saddle": "Ti78 0.87 4.48 14.28; Ti80 6.02 1.53 14.39; Ti81 3.50 2.98 14.40; Ti82 3.45 5.98 14.26; Ti84 6.02 4.44 14.40; N95 2.57 4.49 15.33; H96 2.62 4.58 16.35; N101 5.17 3.00 15.38; H102 6.30 1.10 17.04; Mo121 4.88 3.49 18.31; Cl122 4.97 3.35 20.57; Cl123 6.20 1.22 18.34; Cl124 3.70 5.54 18.19; Cl125 6.99 4.64 18.24; Cl126 2.84 2.24 18.24", "the surface after the step": "Ti78 0.87 4.48 14.29; Ti80 6.02 1.52 14.41; Ti81 3.50 2.99 14.40; Ti82 3.45 5.98 14.26; Ti84 6.02 4.44 14.40; N95 2.57 4.49 15.33; H96 2.65 4.54 16.35; N101 5.18 2.98 15.45; Mo121 5.25 2.85 17.96; Cl122 5.36 2.68 20.25; Cl124 4.10 4.84 18.13; Cl125 7.59 3.19 18.08; Cl126 3.79 1.01 18.08"}}], "rates": {"about": "Rates are by transition-state theory, from each named method's energies on r²SCAN+rVV10's structures, with a value for each temperature. The spread is the range of the methods' logarithms. rev-vdW-DF2 and optB88-vdW are close kin, so their agreement shows little. Gases are ideal, with their translation, rigid rotation, symmetry number and spin. Calculated vibrations are r²SCAN+rVV10's harmonic ones, of the whole molecule and of the surface's light atoms that it engages. A small imaginary one counts as real, and any under 50 cm⁻¹ is raised to that. Every site is taken to cover 0.2 nm², to match the calculated one, to ignore its neighbours and to trap each molecule that strikes it while it's empty. Desorption follows from that by detailed balance. “At once” marks a constant over kT/h, about 10¹³ s⁻¹, where this theory fails and no spread is given. A reaction's rate is how fast an unreacted site is converted for good, if that were its only reaction. A product can fall back until its by-product leaves, or until a further step uses it up, which is assumed to take a second. Only the time that a site spends unreacted is counted, so a rate can exceed that step's. The rate includes the wait for a molecule, so it can't exceed the collisions, and methods that all reach that limit may still differ on the barrier. Tunnelling, other conformers and a weakly bound molecule's free gliding are left out, so the spread isn't the whole error. These are single steps on an ideal face, and not rates of growth.", "celsius": [150, 250, 350, 450], "gas_pressure_Pa": 10, "log10_collisions_with_a_site_per_second": [4.2, 4.1, 4.1, 4.1], "the_whole_molecule": {"vibrations": "calculated", "entropy_of_adsorption_J_per_mol_K_at_250_C_and_1_bar": -171, "desorption": {"log10_prefactor_per_second_at_250_C": 16.8, "arrhenius_activation_energy_eV_at_250_C": {"r²SCAN+rVV10": 2.35, "rev-vdW-DF2": 1.77, "optB88-vdW": 2.01}, "log10_rate_constant_per_second": {"r²SCAN+rVV10": [-11.2, -5.8, -2.2, 0.4], "rev-vdW-DF2": [-4.3, -0.2, 2.5, 4.4], "optB88-vdW": [-7.2, -2.5, 0.6, 2.8], "spread": [6.9, 5.6, 4.7, 4.0]}}, "log10_share_of_sites_taken_if_it_did_not_react": {"r²SCAN+rVV10": [0.0, 0.0, 0.0, 0.0], "rev-vdW-DF2": [0.0, 0.0, 0.0, -0.5], "optB88-vdW": [0.0, 0.0, 0.0, 0.0], "spread": [0.0, 0.0, 0.0, 0.5]}}, "reactions": [{"equation": "N–H* + MoCl₅ → N–MoCl₄* + HCl", "vibrations": "calculated", "over_its_transition_state_from_the_bound_molecule": {"log10_prefactor_per_second_at_250_C": 11.8, "arrhenius_activation_energy_eV_at_250_C": {"r²SCAN+rVV10": 1.35, "rev-vdW-DF2": 1.47, "optB88-vdW": 1.45}, "log10_rate_constant_per_second": {"r²SCAN+rVV10": [-4.3, -1.2, 0.9, 2.4], "rev-vdW-DF2": [-5.6, -2.3, 0.0, 1.6], "optB88-vdW": [-5.5, -2.2, 0.1, 1.7], "spread": [1.3, 1.1, 0.9, 0.8]}}, "log10_reverse_rate_constant_per_second": {"r²SCAN+rVV10": [10.7, 10.9, 11.1, 11.3], "rev-vdW-DF2": [10.9, 11.2, 11.3, 11.5], "optB88-vdW": [11.1, 11.3, 11.4, 11.5], "spread": [0.4, 0.4, 0.3, 0.2]}, "desorption_of_its_by_product": {"log10_prefactor_per_second_at_250_C": 16.0, "arrhenius_activation_energy_eV_at_250_C": {"r²SCAN+rVV10": 0.38}, "log10_rate_constant_per_second": {"r²SCAN+rVV10": [11.4, 12.3, 12.9, "at once"], "rev-vdW-DF2": ["at once", "at once", "at once", "at once"], "optB88-vdW": [12.9, "at once", "at once", "at once"]}}, "log10_chance_that_a_colliding_molecule_reacts_before_it_leaves": {"r²SCAN+rVV10": [0.0, 0.0, 0.0, 0.0], "rev-vdW-DF2": [-1.4, -2.1, -2.5, -2.8], "optB88-vdW": [0.0, -0.2, -0.6, -1.1], "spread": [1.4, 2.1, 2.5, 2.8]}, "log10_rate_per_site_per_second": {"r²SCAN+rVV10": [-4.3, -1.2, 0.9, 2.4], "rev-vdW-DF2": [-5.6, -2.3, 0.0, 1.1], "optB88-vdW": [-5.5, -2.2, 0.1, 1.7], "spread": [1.3, 1.1, 0.9, 1.3]}}]}, "notes_on_the_results": {"doubts": ["The bound molecule is an ion, with a Bader charge of -0.9 e and no bond to the face. Its periodic images repel it, so a lone one would bind more strongly."]}, "run_times": ["placing of the adsorbate's starts, by geometry alone: 3 s on 4 vCPUs (AMD EPYC).", "relaxations with a learned potential, and not DFT, 2 runs (126 atoms): 1 to 17 s each on one shared H100.", "anneals by molecular dynamics, and relaxations with a learned potential, and not DFT, 2 runs (124 to 126 atoms): 48 to 91 s each on one shared H100.", "search for poses with the learned potential PET-MAD-S 1.6.0 and D3 (126 atoms): 769 s on 16 vCPUs (Intel Xeon).", "r²SCAN+rVV10 relaxation, with the learned potential PET-MAD choosing the steps, 3 runs (120 atoms): 131 to 301 s each on 16 vCPUs (AMD EPYC, Intel Xeon).", "r²SCAN+rVV10 single point, with a search for lower electronic states, 3 runs (120 atoms): 658 to 855 s each on 16 vCPUs (AMD EPYC, Intel Xeon).", "r²SCAN+rVV10 relaxation of a molecule in the DFT code, with the learned potential PET-MAD choosing the steps, 2 runs (2 to 6 atoms): 19 to 104 s each on 8 vCPUs (AMD EPYC).", "r²SCAN+rVV10 single point of a molecule in the DFT code, with a search for lower electronic states, 2 runs (2 to 6 atoms): 13 to 59 s each on 8 vCPUs (AMD EPYC).", "r²SCAN+rVV10 relaxation, with the learned potential PET-MAD choosing the steps, 8 runs (124 to 126 atoms): 483 to 2,039 s each on 32 vCPUs (AMD EPYC, Intel Xeon).", "r²SCAN+rVV10 single point, with a search for lower electronic states, 6 runs (124 to 126 atoms): 310 to 427 s each on 32 vCPUs (AMD EPYC).", "search for the step's paths with the learned potential PET-MAD and D3(BJ) (126 atoms): 6,191 s on 16 vCPUs (AMD EPYC).", "r²SCAN+rVV10 search for saddles and their ends in the DFT code, with the learned potential PET-MAD choosing the steps (126 atoms): 5,524 s on 32 vCPUs (AMD EPYC).", "rev-vdW-DF2 single point, with a search for lower electronic states, 2 runs (124 to 126 atoms): 194 to 493 s each on 32 vCPUs (AMD EPYC, Intel Xeon).", "optB88-vdW single point, with a search for lower electronic states, 2 runs (124 to 126 atoms): 256 to 395 s each on 32 vCPUs (AMD EPYC, Intel Xeon).", "RPBE single point, with a search for lower electronic states, 2 runs (124 to 126 atoms): 162 to 255 s each on 32 vCPUs (AMD EPYC).", "rev-vdW-DF2 single point of a molecule in the DFT code, with a search for lower electronic states, 2 runs (2 to 6 atoms): 18 to 35 s each on 8 vCPUs (AMD EPYC, Intel Xeon).", "optB88-vdW single point of a molecule in the DFT code, with a search for lower electronic states, 2 runs (2 to 6 atoms): 27 to 36 s each on 8 vCPUs (AMD EPYC, Intel Xeon).", "RPBE single point of a molecule in the DFT code, with a search for lower electronic states, 2 runs (2 to 6 atoms): 10 to 35 s each on 8 vCPUs (AMD EPYC, Intel Xeon).", "rev-vdW-DF2 single point, with a search for lower electronic states (120 atoms): 363 s on 16 vCPUs (AMD EPYC).", "optB88-vdW single point, with a search for lower electronic states (120 atoms): 296 s on 16 vCPUs (AMD EPYC).", "RPBE single point, with a search for lower electronic states (120 atoms): 544 s on 16 vCPUs (AMD EPYC).", "rev-vdW-DF2 single points on 4 structures in the DFT code, with a search for lower electronic states (126 atoms): 914 s on 32 vCPUs (AMD EPYC).", "optB88-vdW single points on 4 structures in the DFT code, with a search for lower electronic states (126 atoms): 2,785 s on 32 vCPUs (Intel Xeon).", "RPBE single points on 4 structures in the DFT code, with a search for lower electronic states (126 atoms): 707 s on 32 vCPUs (AMD EPYC).", "r²SCAN+rVV10 force constants by finite differences in the DFT code, 4 runs (124 to 126 atoms): 2,667 to 6,579 s each on 32 vCPUs (AMD EPYC, Intel Xeon).", "r²SCAN+rVV10 force constants by finite differences in the DFT code, 2 runs (2 to 6 atoms): 68 to 446 s each on 8 vCPUs (AMD EPYC, Intel Xeon).", "r²SCAN+rVV10 force constants by finite differences in the DFT code (120 atoms): 954 s on 16 vCPUs (AMD EPYC)."]}